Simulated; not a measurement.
{"property": "hyperfine couplings of a paramagnetic defect, as ESR and ENDOR would see them", "host": "monoclinic HfO₂", "formula": "HfO2", "defect": "N on a site of O next to Si on a site of Hf", "symbol": "N_O–Si_Hf", "charge": 2, "spin_S": "1/2", "lies_on": "site 2 of O's 2 kinds (3 Hf at a mean 2.08 Å in the crystal)", "method": "Every coupling is calculated by DFT, and not measured, in the plane-wave PAW program VASP 6.6.1 (a patched build), with the tensors as in Szász, Hornos, Marsman and Gali (Phys. Rev. B 88, 075202). Each is under its method's name: the screened hybrid HSE06; DD-PBE0, an unscreened hybrid with a share of 1/ε∞ = 0.22 of exact exchange (with ε∞ from r²SCAN in our DFT code); the meta-GGA r²SCAN; or the GGA PBEsol. With less exact exchange a trapped carrier tends to spread further. The cell has 144 sites, on r²SCAN's lattice from our DFT code, with the Γ point alone, a cutoff of 400 eV and the PAW files Hf_sv, N, O and Si_GW. The starting structure and the spin came from an earlier search over sites, shapes and spins, in r²SCAN and HSE06 in our DFT code. HSE06 relaxed it at that spin, aiming at forces under 0.05 eV/Å. Each method was then made self-consistent at that one structure and spin, from HSE06's orbitals. The contact term includes VASP's perturbative term for the core's polarisation at N and O, which VASP finds with a GGA's potential in every method. It leaves out the frozen core's polarisation at Hf and Si. No quadrupole coupling is given for Hf, as the field gradient there depends too much on the PAW file or on spin–orbit coupling. The calculation is scalar-relativistic, with no spin–orbit coupling, and so has no g shift and no orbital term. It has no vibrations either. Nuclear spins, moments and abundances are from EasySpin's table, after Stone (IAEA INDC(NDS)-0658 and 0650).", "lab_check": "For nuclei other than transition-metal guests' own, the method passed its check against 73 measured couplings of 45 centres: HSE06's median error in a coupling's size was 7%, with 65 within 30%. DD-PBE0's was 7%, r²SCAN's 10% and PBEsol's 19%. HSE06's median error in 16 measured quadrupole couplings' sizes was 8%, and 58 of 71 centres had the point group of their source's model. Signs weren't checked, and many of the measured values were read from abstracts or from others' tables. Another 8 measured centres have no finished calculation.", "known_error": "In tests in HSE06 on a few centres, the largest coupling of the atom with the most spin changed by up to 7% in a cell twice as large (5 centres, in SiC, AlN, Si₃N₄ and HfO₂), by up to 3% with a higher cutoff and finer grids (9 centres), and by under 1% when relaxed further (10). In the first two of those tests, weaker couplings changed by up to 11% and 6%. All of those were at the Γ point. For five more centres in smaller cells of InGaZnO₄, In₂O₃ and ZnO, three of them at a mean-value point, the higher cutoff and finer grids changed none by over 4%. In narrower gaps the spin reaches further, and the errors are larger: for Se⁺ in Si, in PBEsol, 512 sites on a mesh changed the nearest Si's coupling by about 20%, and a weaker one by over a factor of two. Each PAW file was tested on a few small radicals or free ions, against all-electron X2C in PySCF in the same functional, with the coupling's operator by our own code. Each isotope below has VASP's error in a for the worst test with s-like spin, and for the worst with pure p or d spin, whose a comes from polarisation alone, where there was such a test. Those errors are percentages of the all-electron HSE06 value, and a positive one lies on the side away from zero. With p or d spin, much of r²SCAN's and PBEsol's difference from HSE06 in a is this error in the core's treatment, so b and the atoms' spins compare the functionals more fairly. The field gradients weren't tested in that way. Quadrupole couplings of B, Zn, Ga, Ge and In may be somewhat off. Searching 61 defects again, with three times the random moves, found a lower state at 7 of their 183 stable charges (4%).", "definitions": "Couplings are for H = S·A·I, with the state's whole spin S, and include the sign of the isotope's magnetic moment. The isotropic part a is the contact term. The axial part b is half of the dipolar principal value of largest size, so an axial tensor has a + 2b along its axis and a − b across it. At g = 2, 28.0 MHz splits a line by 1 mT. Vzz is the electric field gradient's principal value of largest size, and η is |Vxx − Vyy|/|Vzz|. In the methods other than HSE06, b and Vzz are from the principal values whose axes lie nearest to HSE06's. An atom's spin is the net spin, in electrons, of all the space that is nearer to it than to any other atom, so a vacancy's is shared among its neighbours. The parts by angular momentum are those within its PAW sphere, which misses much of a diffuse orbital and can take in some of a neighbour's. Places are in Å from the defect's middle. They and the axes are in the Cartesian frame of the primitive cell below. A small v is a vacancy.", "structure_in_HSE06": {"in_words": "One N lies between the sites, with 1 O at 1.36 Å, 1 Si at 1.82 Å and 1 Hf at 2.22 Å. One Si lies 0.59 Å from a 7-fold site of Hf, with 4 O at 1.71 to 1.78 Å and 1 N at 1.82 Å. A 3-fold site of O is empty, 1.32 Å from the N and 2.53 Å from the Si. Those two atoms are 1.82 Å apart.", "atoms_as_element_x_y_z_spin": ["N -0.09 0.06 -0.63 0.74", "Si 1.04 0.68 0.65 0.00", "O -0.02 0.90 -1.70 0.17", "O -0.24 1.76 1.03 0.04", "O 1.43 -0.79 1.46 0.00", "O 2.12 1.39 -0.50 0.00", "O 1.95 1.48 1.97 0.00", "Hf -1.79 -0.12 -2.05 -0.01", "Hf -2.24 -2.40 0.78 0.00", "O -3.04 -1.25 -0.84 0.00", "O -1.31 -1.46 2.40 0.00", "O 2.04 -1.37 -1.08 0.02", "O -0.53 -1.61 -2.66 0.01", "O -0.40 -3.23 0.89 0.00", "O -2.71 1.43 -0.73 0.00"]}, "spin_on_all_atoms_by_element": {"HSE06": {"Hf": 0.0, "N": 0.74, "O": 0.26, "Si": 0.0}, "DD-PBE0": {"Hf": 0.0, "N": 0.73, "O": 0.27, "Si": 0.0}, "r²SCAN": {"Hf": 0.0, "N": 0.73, "O": 0.27, "Si": 0.0}, "PBEsol": {"Hf": 0.01, "N": 0.67, "O": 0.31, "Si": 0.0}}, "isotopes": {"¹⁴N": {"I": "1", "γ/2π_MHz/T": 3.078, "Q_barn": 0.02044, "natural_abundance_percent": 99.632, "tests_on_radicals": {"with s-like spin": {"all_electron_a_in_HSE06_MHz": 127, "VASP's_error_percent": {"HSE06": 2, "r²SCAN": 13, "PBEsol": 5}}, "with pure p spin": {"all_electron_a_in_HSE06_MHz": 26.2, "VASP's_error_percent": {"HSE06": 6, "r²SCAN": 67, "PBEsol": 22}}, "VASP's_error_in_b_in_HSE06_percent": 3}}, "²⁹Si": {"I": "1/2", "γ/2π_MHz/T": -8.465, "natural_abundance_percent": 4.6832, "tests_on_radicals": {"with s-like spin": {"all_electron_a_in_HSE06_MHz": -416, "VASP's_error_percent": {"HSE06": 1, "r²SCAN": -5, "PBEsol": 2}}, "with pure p spin": {"all_electron_a_in_HSE06_MHz": -145, "VASP's_error_percent": {"HSE06": 3, "r²SCAN": -15, "PBEsol": 8}}, "VASP's_error_in_b_in_HSE06_percent": -1}}, "¹⁷O": {"I": "5/2", "γ/2π_MHz/T": -5.774, "Q_barn": -0.0256, "natural_abundance_percent": 0.038, "tests_on_radicals": {"with s-like spin": {"all_electron_a_in_HSE06_MHz": -275, "VASP's_error_percent": {"HSE06": 3, "r²SCAN": 15, "PBEsol": 6}}, "with pure p spin": {"all_electron_a_in_HSE06_MHz": -58.8, "VASP's_error_percent": {"HSE06": 5, "r²SCAN": 69, "PBEsol": 19}}, "VASP's_error_in_b_in_HSE06_percent": 2}}, "¹⁷⁷Hf": {"I": "7/2", "γ/2π_MHz/T": 1.728, "Q_barn": 3.37, "natural_abundance_percent": 18.6, "tests_on_radicals": {"with pure d spin": "none", "with s-like spin": {"all_electron_a_in_HSE06_MHz": 511, "VASP's_error_percent": {"HSE06": 10, "r²SCAN": 10, "PBEsol": 12}}, "VASP's_error_in_b_in_HSE06_percent": -7}}}, "about_the_shells": "No symmetry was imposed on the runs. The approximate point group has those of the crystal's operations that keep the nearby atoms within 0.07 Å (0.2 Å in a flexible network, if its bonds match), and the main spins and their couplings within 15%, in HSE06 or on a mesh if one was run. Spins and tensors are averaged over it, since the supercell and its k-point often have less symmetry than the defect. Where they split like nuclei by more than that, the group found is too low. A shell is the nuclei of one element that lie about as far from the defect's middle and whose principal values match within about 5% of the largest, by symmetry or by chance. Its values are their mean, and its place, neighbours and axis are those of one of them. Only the defect's own atoms, those with the most spin and the most strongly coupled are given, and none that lies nearly as close to the defect's image in the next cell. The values are for one frozen structure, whose spin can be gathered on fewer atoms than ESR finds. A real centre that hops or tunnels between like distortions shows their average, and one on another of the host's sites may differ.", "approximate_point_group": "C1", "shells": [{"nucleus": "¹⁴N", "count": 1, "role": "the defect's own and the one with the most spin in HSE06", "place_Å": "-0.09 0.06 -0.63", "neighbours": "1 O at 1.36 Å, 1 Si at 1.82 Å and 1 Hf at 2.22 Å", "spin_on_each_atom": {"HSE06": 0.741, "DD-PBE0": 0.735, "r²SCAN": 0.732, "PBEsol": 0.672}, "spin_in_its_sphere_in_HSE06": {"s": 0.023, "p": 0.52}, "isotropic_a_MHz": {"HSE06": 39.0, "DD-PBE0": 37.1, "r²SCAN": 61.7, "PBEsol": 25.2}, "core's_part_of_a_in_HSE06_MHz": -41.1, "axial_b_MHz": {"HSE06": 41.0, "DD-PBE0": 40.7, "r²SCAN": 41.5, "PBEsol": 36.6}, "principal_values_in_HSE06_MHz": [121, -3.07, -0.9], "axis_of_b_in_HSE06": "-0.57 0.69 0.46", "quadrupole_coupling_eQVzz/h_MHz": {"HSE06": -5.15, "DD-PBE0": -5.12, "r²SCAN": -5.18, "PBEsol": -4.72}, "η_in_HSE06": 0.97}, {"nucleus": "²⁹Si", "count": 1, "role": "the defect's own", "place_Å": "1.04 0.68 0.65", "from_the_nearest_atom_with_the_most_spin_Å": 1.82, "neighbours": "4 O at 1.71 to 1.78 Å and 1 N at 1.82 Å", "spin_on_each_atom": {"HSE06": -0.003, "DD-PBE0": -0.002, "r²SCAN": -0.004, "PBEsol": 0.0}, "spin_in_its_sphere_in_HSE06": {"s": -0.003, "p": -0.005, "d": 0.002}, "isotropic_a_MHz": {"HSE06": 25.3, "DD-PBE0": 24.7, "r²SCAN": 26.4, "PBEsol": 21.4}, "axial_b_MHz": {"HSE06": -0.76, "DD-PBE0": -0.77, "r²SCAN": -0.65, "PBEsol": -0.87}, "principal_values_in_HSE06_MHz": [26.5, 25.7, 23.8], "axis_of_b_in_HSE06": "0.80 -0.10 0.59"}, {"nucleus": "¹⁷O", "count": 1, "place_Å": "-0.02 0.90 -1.70", "from_the_nearest_atom_with_the_most_spin_Å": 1.36, "neighbours": "1 N at 1.36 Å and 2 Hf at 2.07 to 2.18 Å", "spin_on_each_atom": {"HSE06": 0.172, "DD-PBE0": 0.173, "r²SCAN": 0.169, "PBEsol": 0.188}, "spin_in_its_sphere_in_HSE06": {"s": 0.003, "p": 0.13}, "isotropic_a_MHz": {"HSE06": -19.1, "DD-PBE0": -17.7, "r²SCAN": -29.5, "PBEsol": -7.83}, "core's_part_of_a_in_HSE06_MHz": 24.4, "axial_b_MHz": {"HSE06": -31.6, "DD-PBE0": -31.6, "r²SCAN": -30.1, "PBEsol": -32.0}, "principal_values_in_HSE06_MHz": [-82.2, 14.3, 10.6], "axis_of_b_in_HSE06": "-0.55 0.69 0.47", "quadrupole_coupling_eQVzz/h_MHz": {"HSE06": -11.0, "DD-PBE0": -10.9, "r²SCAN": -11.0, "PBEsol": -10.2}, "η_in_HSE06": 0.13}, {"nucleus": "¹⁷O", "count": 1, "place_Å": "-0.24 1.76 1.03", "from_the_nearest_atom_with_the_most_spin_Å": 2.38, "neighbours": "1 Si at 1.71 Å and 2 Hf at 2.15 to 2.19 Å", "spin_on_each_atom": {"HSE06": 0.04, "DD-PBE0": 0.04, "r²SCAN": 0.043, "PBEsol": 0.049}, "spin_in_its_sphere_in_HSE06": {"s": 0.003, "p": 0.031}, "isotropic_a_MHz": {"HSE06": -23.9, "DD-PBE0": -23.6, "r²SCAN": -26.1, "PBEsol": -22.6}, "core's_part_of_a_in_HSE06_MHz": 5.09, "axial_b_MHz": {"HSE06": -6.86, "DD-PBE0": -6.93, "r²SCAN": -7.53, "PBEsol": -7.77}, "principal_values_in_HSE06_MHz": [-37.6, -17.2, -16.8], "axis_of_b_in_HSE06": "0.13 0.82 0.55", "quadrupole_coupling_eQVzz/h_MHz": {"HSE06": -3.82, "DD-PBE0": -3.8, "r²SCAN": -3.63, "PBEsol": -3.49}, "η_in_HSE06": 0.28}, {"nucleus": "¹⁷O", "count": 1, "place_Å": "2.04 -1.37 -1.08", "from_the_nearest_atom_with_the_most_spin_Å": 2.61, "neighbours": "3 Hf at 2.04 to 2.12 Å", "spin_on_each_atom": {"HSE06": 0.023, "DD-PBE0": 0.023, "r²SCAN": 0.025, "PBEsol": 0.029}, "spin_in_its_sphere_in_HSE06": {"s": 0.002, "p": 0.016}, "isotropic_a_MHz": {"HSE06": -14.9, "DD-PBE0": -14.8, "r²SCAN": -16.8, "PBEsol": -14.2}, "core's_part_of_a_in_HSE06_MHz": 2.56, "axial_b_MHz": {"HSE06": -3.68, "DD-PBE0": -3.72, "r²SCAN": -4.04, "PBEsol": -4.21}, "principal_values_in_HSE06_MHz": [-22.2, -11.2, -11.2], "axis_of_b_in_HSE06": "0.84 -0.48 -0.23", "quadrupole_coupling_eQVzz/h_MHz": {"HSE06": -0.83, "DD-PBE0": -0.84, "r²SCAN": -0.92, "PBEsol": -0.93}, "η_in_HSE06": 0.71}, {"nucleus": "¹⁷⁷Hf", "count": 1, "place_Å": "-1.79 -0.12 -2.05", "from_the_nearest_atom_with_the_most_spin_Å": 2.22, "neighbours": "6 O at 2.04 to 2.24 Å and 1 N at 2.22 Å", "spin_on_each_atom": {"HSE06": -0.008, "DD-PBE0": -0.008, "r²SCAN": -0.009, "PBEsol": -0.005}, "spin_in_its_sphere_in_HSE06": {"p": -0.001, "d": -0.009}, "isotropic_a_MHz": {"HSE06": -10.5, "DD-PBE0": -10.3, "r²SCAN": -11.8, "PBEsol": -8.94}, "axial_b_MHz": {"HSE06": -0.61, "DD-PBE0": -0.6, "r²SCAN": -0.68, "PBEsol": -0.55}, "principal_values_in_HSE06_MHz": [-11.8, -10.1, -9.73], "axis_of_b_in_HSE06": "0.42 -0.18 0.89"}, {"nucleus": "¹⁷O", "count": 1, "place_Å": "-0.53 -1.61 -2.66", "from_the_nearest_atom_with_the_most_spin_Å": 2.66, "neighbours": "3 Hf at 2.04 to 2.13 Å", "spin_on_each_atom": {"HSE06": 0.01, "DD-PBE0": 0.01, "r²SCAN": 0.011, "PBEsol": 0.014}, "spin_in_its_sphere_in_HSE06": {"p": 0.008}, "isotropic_a_MHz": {"HSE06": -2.9, "DD-PBE0": -2.87, "r²SCAN": -3.68, "PBEsol": -2.95}, "core's_part_of_a_in_HSE06_MHz": 1.39, "axial_b_MHz": {"HSE06": -1.99, "DD-PBE0": -2.02, "r²SCAN": -2.21, "PBEsol": -2.35}, "principal_values_in_HSE06_MHz": [-6.89, -1.09, -0.73], "axis_of_b_in_HSE06": "0.03 0.08 1.00", "quadrupole_coupling_eQVzz/h_MHz": {"HSE06": 1.05, "DD-PBE0": 1.01, "r²SCAN": 0.9, "PBEsol": 0.82}, "η_in_HSE06": 0.83}, {"nucleus": "¹⁷⁷Hf", "count": 1, "place_Å": "0.34 2.53 2.95", "from_the_nearest_atom_with_the_most_spin_Å": 4.37, "neighbours": "7 O at 2.03 to 2.28 Å", "spin_on_each_atom": {"HSE06": 0.003, "DD-PBE0": 0.003, "r²SCAN": 0.004, "PBEsol": 0.004}, "spin_in_its_sphere_in_HSE06": {"d": 0.003}, "isotropic_a_MHz": {"HSE06": 5.5, "DD-PBE0": 5.67, "r²SCAN": 6.32, "PBEsol": 7.23}, "axial_b_MHz": {"HSE06": 0.59, "DD-PBE0": 0.61, "r²SCAN": 0.64, "PBEsol": 0.8}, "principal_values_in_HSE06_MHz": [6.68, 4.95, 4.86], "axis_of_b_in_HSE06": "0.29 0.27 0.92"}], "agreement_between_methods": {"about": "Each is against HSE06. The overlap is 1 − Σ|s − s′|/Σ(|s| + |s′|) over all atoms, and is 1 where their spins are the same. The counts and the mean are over the shells above that have a principal value of 5 MHz or more in HSE06, and the mean is of the changes' sizes, in the principal value whose axis lies nearest to that of HSE06's largest. DD-PBE0 has nearly HSE06's share of exact exchange in this host, so their agreement is little test.", "DD-PBE0": {"overlap_of_the_atoms'_spins": 0.99, "shells_with_the_same_sign_of_a": "8 of 8", "same_strongest_shell": true, "mean_change_in_the_largest_principal_value_percent": 2}, "r²SCAN": {"overlap_of_the_atoms'_spins": 0.99, "shells_with_the_same_sign_of_a": "8 of 8", "same_strongest_shell": true, "mean_change_in_the_largest_principal_value_percent": 12}, "PBEsol": {"overlap_of_the_atoms'_spins": 0.93, "shells_with_the_same_sign_of_a": "8 of 8", "same_strongest_shell": true, "mean_change_in_the_largest_principal_value_percent": 13}}, "host_crystal": {"space_group": "P2_1/c", "primitive_cell_Å": ["5.1136 0.0000 -0.0068", "0.0000 5.1816 0.0000", "-0.8647 0.0000 5.2237"], "supercell_matrix": [[-1, 2, -1], [1, 2, 1], [2, -1, -1]], "nearest_image_Å": 12.4}, "run_times": ["a rough start in PBEsol or PBEsol+U, an HSE06 relaxation, and the couplings in HSE06 and then in the three other methods, in VASP (144 atoms): 8,495 s on 16 vCPUs (AMD EPYC)."]}